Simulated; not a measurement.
{"step": "RhF5* + AlH3F* → RhHF5* + AlH2F*", "face": "RhAl(110)", "about": "Part of a network of reactions for the thermal atomic layer deposition of RhAl on itself. The slab was cut from the crystal at rev-vdW-DF2's lattice (a = 2.990 Å), and is 6.4 Å thick, with its lowest 50% of atoms held and Al and Rh outermost. In rev-vdW-DF2 it had the lowest surface energy of 8 endings of 5 low-index faces that aren't polar, each in its smallest cell, at chemical potentials midway between those of the film's equilibria with its two neighbouring solids. In rev-vdW-DF2's tests of this slab with Cl, CO and an adatom, a finer k-mesh than the energies' moved an energy of adsorption by up to 0.04 eV (2.3%), a wider cell (where the site was the same) by 0.009 eV (0.5%), and more held layers by 0.06 eV (3.7%), where the percentages are of those energies' mean size.", "method": "Plane-wave PAW DFT in our DFT code. rev-vdW-DF2 made the structures and vibrations, from starts that learned potentials proposed, and r²SCAN+rVV10, optB88-vdW and RPBE are single points on those structures. optB88-vdW is close kin to rev-vdW-DF2, so their agreement shows little, and RPBE has no dispersion, so it binds large fragments too weakly. A star marks what is adsorbed. Each fragment is alone in its cell on a clean face, where a film that grows is crowded and rough. Energies are electronic, with no zero-point energy unless they say so. The slab is Al32Rh32, with its lowest 32 atoms held, in a cell of 1.01 nm² by 22.5 Å, with a dipole correction. Its k-mesh is 2×2 shifted for structures and 3×3 for energies, which are extrapolated from a Gaussian smearing of 0.2 eV. Each energy had a search for lower electronic states. rev-vdW-DF2's also tested for a magnet, and the other methods have spin only where it found one. Wavenumbers are with the slab held still, so by the reduced mass the stretch of a bond to one of its atoms is too low, by up to about half where that atom is much the lighter. Reactants and products are each at their lowest found, and apart, from runs that aren't among those timed here. Atoms count as bonded within 1.22 times the sum of their covalent radii plus 0.1 Å, and hollows of different stacking aren't told apart.", "search": "The learned potential PET-MAD began 36 scans and 80 guesses with the bonds half made, and refined the lowest. Another learned potential climbed from 32 copies of the lowest tops. DFT tried 1 of the lowest paths, and a lower one may exist. Moves between sites and conformers are taken to be faster than the step. One calculator jumped between all these structures, which is the likely cause of any warning on its trajectory's energy.", "known_errors": ["Against 15 barriers of small molecules on Ru, Rh, Ir and NiAl, derived from measurements (three are those of functionals that match molecular beams, one of them RPBE), the mean absolute error was 0.41 eV (46% of the mean size) in rev-vdW-DF2, 0.50 (55%) in r²SCAN+rVV10, 0.35 (39%) in optB88-vdW and 0.16 (18%) in RPBE. On average rev-vdW-DF2 put the 7 from the gas 0.56 eV (77%) too low, the 5 splittings on the surface 0.29 eV (31%) too low and the 3 recombinations 0.28 eV (22%) too high. In rev-vdW-DF2, 29 differences between them of over 0.2 eV (0.87 on average) were 58% off, and 86% had the right sign. So rev-vdW-DF2 missed our pass mark (0.2 eV and 25%, with differences under 50% off and 85% right in sign). RPBE met it. Trends between faces are barely tested. No measured case had a halogen, a precursor or a large ligand, or was on Mo or a silicide.", "In all 26 whole reactions that were checked against tabulated enthalpies (of metal halides, carbonyls and RuO₄), all four methods put the way from the gaseous precursor to the film too far uphill, by a mean 1.6 to 1.9 eV a molecule (47% to 57% of the mean size). Their spread doesn't show this error, and how it's shared among the steps is unknown.", "A random 162 steps were searched again on PET-MAD alone, about three times as hard and from another seed. In rev-vdW-DF2 its top was over 0.1 eV lower (about 14% of a typical barrier) in 24, and that much higher in 11. Only 10 of the lower ones were converged saddles that lead to the products, and those were at most 0.5 eV lower.", "As a test of the program alone, VASP made r²SCAN+rVV10 single points on the same structures for 1099 steps of smaller fragments without spin. Its barriers differed from our DFT code's by a mean 0.004 eV (0.6% of their mean size), and by at most 0.03."], "outcome": "On the lowest proposed path DFT couldn't converge this step's saddle, so the barrier is only an estimate, which may be too high or too low. The top is no stationary point: DFT relaxed it with its reacting coordinates held where PET-MAD's path was highest, and with springs on any other bond within the adsorbate that was about to part. ", "reaction_energy_eV": {"rev-vdW-DF2": 1.36, "r²SCAN+rVV10": 1.64, "optB88-vdW": 1.52, "RPBE": 1.36, "range": "0.28 eV, 19% of their mean size (0.28 eV without RPBE)", "signs": "agree"}, "in_rev-vdW-DF2": {"apart": {"RhF5*": "Rh to 1 Rh; F to 1 Al (×4)", "AlH3F*": "Al to 2 Al and 2 Rh; F to 1 Al; H to 1 Rh (×2)", "AlH2F*": "Al to 2 Al and 2 Rh; H to 1 Rh (×2)", "RhHF5*": "Rh to 2 Al and 1 Rh; F to 1 Al and 1 Rh; F to 1 Al (×2); H to 1 Rh"}, "at_the_top": {"bonds_to_the_slab_Å": {"Rh1–Rh(s)": [2.6], "Rh1–Al(s)": [3.03, 3.08], "F3–Al(s)": [1.84], "F3–Rh(s)": [2.38], "F4–Al(s)": [1.77], "F5–Al(s)": [1.77], "F6–Al(s)": [1.76], "Al7–Rh(s)": [2.48, 2.64], "Al7–Al(s)": [2.86, 2.88], "F8–Al(s)": [2.03], "H10–Rh(s)": [1.65], "H11–Rh(s)": [1.68]}, "own_bonds_Å": {"Rh1–F2": 1.93, "Rh1–F3": 2.28, "Rh1–F4": 2.28, "Rh1–F5": 2.29, "Rh1–F6": 2.27, "Al7–F8": 1.8, "Al7–H9": 1.86, "Al7–H10": 1.89, "Al7–H11": 1.89}, "bader_charge_e": -2.76, "bader_charges_e": {"Rh1": 1.07, "F2": -0.54, "F3": -0.83, "F4": -0.82, "F5": -0.82, "F6": -0.82, "Al7": 2.14, "F8": -0.93}, "work_function_eV": {"clean": 5.05, "with_it": 6.3}, "d_band_centre_of_the_bonded_atoms_when_clean_eV": -1.61, "moment_of_the_cell_μB": 1.89, "largest_move_of_a_slab_atom_Å": 0.41, "wavenumbers_cm-1": "464i 44 69 77 103 112 118 132 151 163 170 192 203 213 220 231 246 272 294 366 374 427 440 462 465 522 541 783 834 871 941 1596 1744", "structure_Å": "Rh1 0.00 0.00 2.19; F2 -0.42 0.03 4.07; F3 1.83 1.13 1.45; F4 -0.81 2.12 2.00; F5 -2.27 -0.16 1.96; F6 0.04 -2.25 1.96; Al7 3.50 -1.23 1.95; F8 4.99 -2.20 2.26; H9 1.93 -0.69 2.79; H10 2.66 -2.84 1.42; H11 4.50 0.34 1.60; Al(s) 0.31 -2.35 0.23; Al(s) 2.00 0.12 -0.08; Rh(s) -0.54 0.08 -0.35; Rh(s) 1.13 2.61 -0.28; Al(s) -1.38 2.55 0.39; Al(s) -3.10 0.05 0.40; Al(s) 5.54 -2.43 0.32; Rh(s) 4.67 0.05 -0.04; Rh(s) 2.86 -2.39 -0.15"}}, "notes": ["Past the top further bonds part, to give AlH2F2* + RhHF* + 3 F*, so the path doesn't end at the equation's products, and any backward rate follows only from detailed balance.", "In r²SCAN+rVV10 the top lies below the reactants or the products, so the barrier is only the rise to the higher of those."], "doubts": ["Some of these results are doubtful; see the notes after them."], "notes_on_the_results": {"doubts": ["RhHF5* moves an atom of the slab by 1.02 Å, so it doesn't simply lie on the face as that was cut."]}, "run_times": ["a search for a fragment's poses with the learned potential PET-MAD (70 atoms): 337 s on 16 vCPUs (AMD EPYC).", "a search for a step's saddles with the learned potential PET-MAD (75 atoms): 3,050 s on 16 vCPUs (Intel Xeon).", "rev-vdW-DF2 search for a saddle and its ends in our DFT code, with the learned potential PET-MAD choosing the steps (75 atoms): 4,573 s on 16 vCPUs (AMD EPYC).", "rev-vdW-DF2 relaxation of a slab in our DFT code (64 atoms): 21 s on 16 vCPUs (AMD EPYC).", "rev-vdW-DF2 single point on a slab in our DFT code, with a search for lower electronic states, 3 runs (64 to 75 atoms): 12 to 224 s each on 16 vCPUs (AMD EPYC).", "r²SCAN+rVV10 single point on a slab in our DFT code, with a search for lower electronic states, 2 runs (64 to 75 atoms): 55 to 371 s each on 16 vCPUs (AMD EPYC).", "optB88-vdW single point on a slab in our DFT code, with a search for lower electronic states, 2 runs (64 to 75 atoms): 19 to 170 s each on 16 vCPUs (AMD EPYC).", "RPBE single point on a slab in our DFT code, with a search for lower electronic states, 2 runs (64 to 75 atoms): 16 to 127 s each on 16 vCPUs (AMD EPYC).", "searches for saddles and their ends with a learned potential, and not DFT (75 atoms): 14 s on one shared H100.", "rev-vdW-DF2 force constants of an adsorbate by finite differences in our DFT code, 2 runs (75 atoms): 483 to 576 s each on 16 vCPUs (AMD EPYC)."]}